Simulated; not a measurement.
{"formula": "Hg3BeTe4", "space_group": "P-43m", "property": "band gap under pressure", "method": {"name": "r²SCAN+rVV10, from cells of slightly less and more volume with the shape and atoms relaxed, at 0 K", "program": "dft", "known_error": "In our tests of r²SCAN on nine mostly stiff crystals without moments, the gap's dE/d ln V was on average 1.0 eV from the measured one and its dE/dP 7 meV per GPa, though a soft crystal's error per GPa can be many times that."}, "notes": ["The remaining notes are on the crystal's structure and ground state.", "The ground state's two gaps alone don't show whether spin–orbit coupling has inverted the bands.", "Without spin–orbit coupling, a narrow gap in r²SCAN+rVV10 of a compound of Sb, Te, Hg or Tl can be too wide as well as too narrow.", "With spin–orbit coupling a gap in r²SCAN+rVV10 is usually too narrow, unless the bands are inverted, so it needn't be nearer the real one than the gap without."], "caution": "Some of these results are doubtful; see the notes after them.", "structure": {"cell": {"a": 6.295}, "sites": [["Hg", "3c", 0, 0.5, 0.5], ["Be", "1a", 0, 0, 0], ["Te", "4e", 0.227, 0.227, 0.227]], "relaxed_in": "r²SCAN+rVV10", "starting_structure": "a calculated one, made by putting other elements into a structure from the Materials Project or the Crystallography Open Database and relaxing it with the learned potential PET-OMat"}, "values": {"gap_slope_with_pressure_meV_per_GPa": 79.5, "gap_slope_with_log_volume_eV": -3.75, "least_direct_gap_slope_with_log_volume_eV": -3.75, "hydrostatic_bulk_modulus_GPa": 47.2}, "ground_state": {"method": "r²SCAN+rVV10", "program": "dft", "energy_above_hull_meV_per_atom": 28, "band_gap_eV": 0.52, "band_gap_with_spin_orbit_eV": 0.27, "magnetic_order": "none"}, "notes_on_the_results": {"notes": ["With 2% less and more volume (steps of 0.02 in ln V), and the shape and atoms relaxed, the pressure changes by +0.99 and −0.90 GPa, which is a bulk modulus of 47.2 GPa.", "The r²SCAN+rVV10 gap changes by +76 meV when squeezed and by −74 meV when stretched, so dE/d ln V is −3.75 eV and dE/dP is 79.5 meV per GPa.", "The gap stays direct, so the least direct gap has nearly the same slope.", "Spin–orbit coupling may invert the bands, and these values, which leave it out, could then be far off."]}, "run_times": {"this_property": ["r²SCAN+rVV10 relaxation in a fixed cell, 3 runs (8 atoms, 256 k-points): from 8 s (1 step) to 11 s (3 steps) on 16 vCPUs (AMD EPYC), summing to 28 s.", "r²SCAN+rVV10 single point with band energies, 3 runs (8 atoms, 5×5×5 k-mesh, bands at 26 k-points): 14 to 16 s each on 4 vCPUs (AMD EPYC), summing to 46 s.", "Together these used 11 vCPU-minutes."]}}